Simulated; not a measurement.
{"property": "capture of carriers at a defect's level", "host": "zinc-blende GaAs", "formula": "GaAs", "space_group": "F-43m", "defect": "As on a site of Ga next to Si on a site of Ga", "symbol": "As_Ga–Si_Ga", "level": "(+2/+1)", "series": ["Capture at the levels of As_Ga–Si_Ga in zinc-blende GaAs", "Capture at the (+2/+1) level of As_Ga in zinc-blende GaAs, alone and with a neighbouring defect", "Capture at the (+2/+1) level of Si_Ga in zinc-blende GaAs, alone and with a neighbouring defect"], "method": "Every value is calculated by DFT, and not measured, in our plane-wave PAW DFT code. Each is under its method's name: the screened hybrid HSE06; DD-r²SCAN, which is r²SCAN with a share of 1/ε∞ = 0.086 of unscreened exact exchange; the middle-range hybrid HISS; or plain r²SCAN, whose gap is too narrow. The cell has 216 sites, on r²SCAN's lattice, with one mean-value k-point and smooth cutoffs centred on 300 eV (HSE06 and HISS) and 360 eV (DD-r²SCAN and r²SCAN). The defect's runs and the band edges take large frozen cores for As. Each charge's start came from a search of many sites, shapes and spins in r²SCAN and HSE06, on an earlier build. HSE06 relaxed those starts. To find two states that a downhill path joins, one charge's structure is then given the other charge and relaxed. Each method relaxed both states at those spins, and followed each along the line through the minima, with closed shells kept unpolarised. Lower electronic states were searched for at both minima's structures, and not at the other points. The points take a looser SCF tolerance than the default, which moved a test's energy by under 0.2 meV. Where the carrier leaves its orbital on the defect, the difference of the two curves is extended as a straight line. Levels have Kumagai and Oba's correction (Phys. Rev. B 89, 195205), and count from that method's own band edges. The ions beyond the cell are added, as a second vibration that a point charge displaces, to the relaxation energies, Huang–Rhys factors, light, barriers and cross-sections. Cross-sections follow Alkauskas, Yan and Van de Walle (Phys. Rev. B 90, 075202), on each method's anharmonic curves. All take HSE06's electron–phonon coupling with the bands within 26 meV of the edge, uncorrected for the cell's charge, and a point charge's Sommerfeld factor at HSE06's harmonic mean mass. That analysis is by our own code. There is no spin–orbit coupling, dispersion term, vibrational entropy or narrowing of the gap by vibrations.", "lab_check": {"result": "This kind missed most of the marks that were set before it was compared with measurements. Only its levels passed. The figures are HSE06's, mostly for Si, Ge and GaN, and no gate oxide or silicon nitride was checked.", "levels": "Passed in HSE06 and DD-r²SCAN, and missed in the other two. 55 of 57 were found, and missed by 0.13 eV on average (10% of the gap), and by up to 0.67. DD-r²SCAN's missed by 0.13, HISS's by 0.18 and r²SCAN's by 0.28. Differences within a host missed by 0.14 eV, which is 90% of their mean size, though those over 0.2 eV had the right sign in 93% of pairs. The only three in oxides (Ga₂O₃ and ZnO) were all about 0.4 eV too shallow (34 to 71% of their depth). HSE06's gaps of GaN and AlN are 8% too narrow, and the other hybrids' 5 to 16% too wide. Oxides' gaps may be further off.", "relaxation_energies": "Missed. 20 were too large by 0.17 eV on average (53% of the measured mean), as an offset and not a factor, and the other hybrids' were larger still. In GaN about 0.07 eV of that comes from how the measured ones are defined. Changes within a host were good to 28%, and those over 0.1 eV had the right sign in 96% of pairs. Ten phonon energies were 37% too low, largely as they leave out the ions beyond the cell.", "light": "Missed. All 16 energies were too low, by 0.45 eV on average (17%; DD-r²SCAN's missed by 12% and HISS's by 11%) and by up to 1.3 in ZnO, though changes over 0.2 eV within a host all had the right sign. Ten widths in GaN were within 11% on average, but their order was unreliable.", "cross_sections": "Missed badly. 30 of 44 got a value. The 16 that release under three times their relaxation energy were off by a median factor of 10, and by up to 10⁵. The other 14 were off by a median factor of about 6,000, and by up to 10¹⁰ or more, nearly all too low, as were all 7 at attractive centres.", "barriers": "Missed. The cross-sections' own had a value for only 11, which missed by 0.02 eV on average, or as much as their size. Of the 16 classical barriers on the curves, 8 were under 0.1 eV, and the rest were 0.12 to 2.3 eV. So a high barrier or a small cross-section here doesn't show that the real capture is slow."}, "known_error": "A random sample, of 69 levels of 25 defects, was repeated in HSE06 in a cell about twice as large, at one k-point. In gaps over 2 eV the levels moved by 0.3% of the gap on average, the relaxation energies by 1.5% of their mean and the barriers by 5% of theirs. In narrower gaps those were 1.3%, 7% and 27%, the last mostly in a few cases. Cross-sections typically moved under twofold, but at worst by over 10⁵ (in Ge). By the later, fuller set of those repeats, about one in nine distances between the minima, and one in seven Huang–Rhys factors, moved by 10% or more. Searching 26 crossings in all coordinates changed their barriers by about 20% of their mean, and lowered 5 by over 0.1 eV. In a small cell, VASP's HSE06 repeated 172 sums of the two relaxation energies to 0.3% of their mean in the wider gaps, and to 0.5% in the narrower. In one more it ended in another electronic state, and was 55% higher. A barrier that rests on an extended curve is rough. Searching 61 defects again, with three times the random moves, found a lower state at 7 of their 183 stable charges (4%).", "definitions": "Q is the mass-weighted distance along the straight line from the higher charge's minimum (x = 0) to the lower's (x = 1). A charge's relaxation energy is its energy at the other's structure above its own minimum. Its phonon energy is from the cell's curvature along Q about that minimum, and its Huang–Rhys factor counts the phonons in its relaxation. A barrier on the curves is the least classical energy at which the two states meet, with the carrier at its band's edge. Tunnelling or a crossing off the line can make a real activation energy far lower, and a repulsive centre's field adds to it. Marcus's is (released − λ)²/4λ, for the mean relaxation energy λ, where the two are within twofold. A capture is inverted if it releases more than the final charge's relaxation energy. Light's energies are vertical ones, between the level and that band's edge. They're given where they lie in the gap and both charges keep the carrier on the defect, and don't show that it glows. A width is at half height, for a Gaussian. It takes one vibration along the line for all those in the cell, and so is narrower than they would give wherever soft and stiff ones both take part. A cross-section is for direct capture by many phonons alone, into one final structure, and is the coefficient over √(3kT/m), with the density-of-states mass. It leaves out capture through excited or hydrogen-like states, other vibrations, Auger capture and light, so a real one can be far larger. The carrier is taken to be in its band, though many oxides trap holes by themselves. A host's atom between the sites, with an empty site beside it, has sometimes just swung aside by about 1 Å, with its bonds whole. A small v is a vacancy.", "notes_with_values_in_HSE06_unless_they_name_another_method": ["Some of these results are doubtful; see the notes after them."], "band_gap_eV": {"HSE06": 1.35, "DD-r²SCAN": 1.35, "HISS": 1.72, "r²SCAN": 0.96}, "level_above_valence_band_eV": {"HSE06": 0.48, "DD-r²SCAN": 0.47, "HISS": 0.67, "r²SCAN": 0.26}, "distance_between_the_minima_u½Å": {"HSE06": 2.58, "DD-r²SCAN": 2.22, "HISS": 2.51, "r²SCAN": 2.17}, "longest_move_of_an_atom_Å": {"HSE06": 0.12, "DD-r²SCAN": 0.1, "HISS": 0.11, "r²SCAN": 0.1}, "part_of_each_relaxation_energy_from_ions_beyond_the_cell_eV": 0.01, "states": [{"charge": 2, "net_spin_μB": 1, "structure_in_HSE06": "One As lies on a 4-fold site of Ga, with 4 As at 2.49 to 2.65 Å. One Si lies on a 4-fold site of Ga, with 4 As at 2.37 to 2.39 Å. Those two atoms are 4.09 Å apart.", "relaxation_energy_eV": {"HSE06": 0.15, "DD-r²SCAN": 0.14, "HISS": 0.17, "r²SCAN": 0.13}, "phonon_energy_meV": {"HSE06": 13, "DD-r²SCAN": 14, "HISS": 14, "r²SCAN": 14}, "Huang_Rhys_factor": {"HSE06": 11.0, "DD-r²SCAN": 9.1, "HISS": 11.0, "r²SCAN": 8.5}}, {"charge": 1, "net_spin_μB": 0, "structure_in_HSE06": "One As lies on a 4-fold site of Ga, with 4 As at 2.52 to 2.74 Å. One Si lies on a 4-fold site of Ga, with 4 As at 2.31 to 2.40 Å. Those two atoms are 4.20 Å apart.", "relaxation_energy_eV": {"HSE06": 0.14, "DD-r²SCAN": 0.14, "HISS": 0.16, "r²SCAN": 0.12}, "phonon_energy_meV": {"HSE06": 13, "DD-r²SCAN": 15, "HISS": 14, "r²SCAN": 14}, "Huang_Rhys_factor": {"HSE06": 10.0, "DD-r²SCAN": 8.6, "HISS": 11.0, "r²SCAN": 8.1}}], "electron_capture": {"reaction": "As_Ga–Si_Ga(+2) + e⁻ → As_Ga–Si_Ga(+1)", "centre": "attractive", "energy_released_eV": {"HSE06": 0.87, "DD-r²SCAN": 0.87, "HISS": 1.05, "r²SCAN": 0.7}, "barrier_rests_on_an_extended_curve_in": "r²SCAN", "barrier_on_the_curves_eV": {"HSE06": 1.46, "DD-r²SCAN": 1.36, "HISS": 2.06, "r²SCAN": 0.85}, "Marcus's_barrier_eV": {"HSE06": 0.86, "DD-r²SCAN": 0.99, "HISS": 1.21, "r²SCAN": 0.64}, "emitted_light_eV": {"HSE06": 0.72, "DD-r²SCAN": 0.74, "HISS": 0.89, "r²SCAN": 0.57}, "its_width_at_0_K_eV": {"HSE06": 0.11, "DD-r²SCAN": 0.11, "HISS": 0.12, "r²SCAN": 0.11}, "absorbed_light_that_frees_the_carrier_eV": {"HSE06": 1.02, "DD-r²SCAN": 1.01, "HISS": 1.21, "r²SCAN": 0.82}, "doubts_on_the_cross_section": "In HSE06 the capture releases over three times its relaxation energy, where one vibration gives far too little, and other routes usually take over. An attractive centre often captures much faster through its hydrogen-like states.", "direct_multiphonon_cross_section_at_300_K_cm²": {"HSE06": "under 1e-24", "DD-r²SCAN": "under 1e-24", "HISS": "under 1e-24", "r²SCAN": 2.3e-22}, "in_HSE06": {"coupling_eV_per_u½Å": 0.026, "coupling_taken_at": "As_Ga–Si_Ga(+1)", "Sommerfeld_factor_at_300_K": 5.9}}, "hole_capture": {"reaction": "As_Ga–Si_Ga(+1) + h⁺ → As_Ga–Si_Ga(+2)", "centre": "repulsive", "energy_released_eV": {"HSE06": 0.48, "DD-r²SCAN": 0.47, "HISS": 0.67, "r²SCAN": 0.26}, "barrier_on_the_curves_eV": {"HSE06": 0.17, "DD-r²SCAN": 0.21, "HISS": 0.38, "r²SCAN": 0.04}, "Marcus's_barrier_eV": {"HSE06": 0.19, "DD-r²SCAN": 0.21, "HISS": 0.4, "r²SCAN": 0.04}, "emitted_light_eV": {"HSE06": 0.33, "DD-r²SCAN": 0.34, "HISS": 0.5, "r²SCAN": 0.13}, "its_width_at_0_K_eV": {"HSE06": 0.12, "DD-r²SCAN": 0.11, "HISS": 0.12}, "absorbed_light_that_frees_the_carrier_eV": {"HSE06": 0.63, "DD-r²SCAN": 0.61, "HISS": 0.83, "r²SCAN": 0.39}, "doubts_on_the_cross_section": "In HSE06 the capture releases over three times its relaxation energy, where one vibration gives far too little, and other routes usually take over.", "direct_multiphonon_cross_section_at_300_K_cm²": {"HSE06": 7.1e-20, "DD-r²SCAN": 2.7e-20, "HISS": 1.7e-22, "r²SCAN": 3.7e-18}, "its_range_among_the_hybrids_in_decades": 2.6, "in_HSE06": {"coupling_eV_per_u½Å": 0.0008, "coupling_taken_at": "As_Ga–Si_Ga(+2)", "Sommerfeld_factor_at_300_K": 0.13, "coefficient_at_300_K_cm³_per_s": 1.1e-12, "cross_section_cm²": {"150 K": 1.6e-21, "450 K": 4.1e-19}, "its_activation_energy_near_300_K_eV": 0.13}}, "agreement_between_methods": {"the_level_lies": {"in the gap's lower half": "HSE06, DD-r²SCAN, HISS and r²SCAN"}, "the_lower_barrier_on_the_curves_is": {"the hole's": "HSE06, DD-r²SCAN, HISS and r²SCAN"}, "the_electron's_capture_is": {"inverted": "HSE06, DD-r²SCAN, HISS and r²SCAN"}, "the_hole's_capture_is": {"inverted": "HSE06, DD-r²SCAN, HISS and r²SCAN"}, "range_of_λ_among_the_hybrids_as_percent_of_its_mean": 17}, "atoms_in_HSE06": {"orbital_that_takes_the_carrier": "By Löwdin's projections at x = 0.5 and one k-point, which can make like atoms differ, it has 24% on As2 (mostly p), 15% on As1 (mostly s), 14% on As8 (mostly p), 8% on As7 (mostly p) and 7% on As6 (mostly p), and 9% on the half of the atoms that is furthest from the defect.", "bonds_and_near_distances_that_change_most_Å_from_+2_to_+1": ["As2–As1 2.647 → 2.738", "As2–Si1 2.371 → 2.307", "As8–Ga4 2.469 → 2.420", "As2–Ga3 2.499 → 2.455", "As2–Ga2 2.503 → 2.465", "As7–Ga1 2.481 → 2.451"], "columns": "atom | place at x = 0, in Å from the defect's middle | move to x = 1, in Å | moments at x = 0 and 1, in μB | Bader charges likewise", "nearest_atoms": ["As1 | 1.45 0.00 -1.45 | 0.05 -0.06 -0.02 | 0.10 0.00 | 0.15 0.24", "Si1 | -1.45 0.00 1.45 | -0.04 -0.05 0.04 | 0.03 0.00 | 1.31 1.42", "As2 | -0.13 -1.45 0.12 | -0.08 0.01 0.06 | 0.23 0.00 | -0.73 -0.93", "As3 | -2.81 -1.38 2.81 | -0.06 0.00 0.05 | 0.02 0.00 | -0.87 -0.91", "As4 | -2.79 1.38 0.03 | 0.00 -0.01 0.02 | 0.00 0.00 | -0.87 -0.88", "As5 | -0.03 1.38 2.79 | -0.01 -0.01 -0.01 | 0.00 0.00 | -0.87 -0.88", "As6 | 0.04 1.45 -2.90 | 0.04 -0.01 0.01 | 0.08 0.00 | -0.58 -0.63", "As7 | 2.90 1.46 -0.04 | 0.01 0.02 -0.03 | 0.09 0.00 | -0.57 -0.63", "As8 | 2.92 -1.42 -2.93 | 0.07 0.01 -0.09 | 0.14 0.00 | -0.58 -0.67", "Ga1 | 4.32 2.88 -1.50 | 0.01 0.01 0.01 | 0.01 0.00 | 0.81 0.82", "Ga2 | 1.44 -2.86 1.46 | -0.07 0.03 -0.01 | 0.01 0.00 | 0.81 0.82", "Ga3 | -1.47 -2.86 -1.45 | -0.01 0.01 0.06 | 0.01 0.00 | 0.81 0.82", "Ga4 | 4.33 0.06 -4.33 | 0.05 -0.01 -0.05 | 0.02 0.00 | 0.81 0.82"]}, "curves_in_HSE06": {"columns": "x | Q in u½Å | the cell's energy in eV above its own minimum, of As_Ga–Si_Ga(+2) | of As_Ga–Si_Ga(+1). Brackets mark a point that the curve leaves out, as one charge's electrons are changing their state there or before it, and a dash one that wasn't obtained.", "points": ["-4.62 | -11.93 | 2.601 | (3.426)", "-3.39 | -8.76 | 1.405 | 2.151", "-2.18 | -5.64 | 0.589 | 1.177", "-1.02 | -2.63 | 0.132 | 0.500", "0.00 | 0.00 | 0.000 | 0.130", "0.25 | 0.64 | 0.008 | 0.074", "0.50 | 1.29 | 0.034 | 0.033", "0.75 | 1.93 | 0.077 | 0.008", "1.00 | 2.58 | 0.138 | 0.000", "2.01 | 5.19 | 0.580 | 0.150", "3.01 | 7.76 | 1.326 | 0.617", "3.98 | 10.26 | (2.226) | 1.413", "4.97 | 12.83 | – | 2.611"]}, "host_crystal": {"primitive_cell_Å": ["2.8340 -2.8341 0.0000", "-2.8340 0.0000 -2.8340", "2.8340 2.8341 0.0000"], "supercell_matrix": [[3, 6, 3], [3, 0, 3], [3, 0, -3]], "nearest_image_Å": 17, "means_over_directions_in_r²SCAN": {"optical_permittivity": 11.67, "static_permittivity": 13.6, "mean_longitudinal_optical_phonon_meV": 36}, "masses_of_one_band_and_valley_in_HSE06": {"electron": {"density_of_states": 0.061, "harmonic_mean": 0.061}, "hole": {"density_of_states": 0.58, "harmonic_mean": 0.13}}}, "notes_on_the_results": {"notes_with_values_in_HSE06_unless_they_name_another_method": ["In the search for starts this pair at +2 lay above its separated parts at every Fermi level, so there it isn't bound, and would last only while they can't move.", "In this host bonds that should be equal can come out slightly unequal. "]}, "run_times": ["HSE06 relaxation and search for lower electronic states in our DFT code, 3 runs (216 atoms): 29 to 34 s each on one H100.", "HSE06 in our DFT code: both charges' relaxations, the points of both curves, and the searches for lower electronic states (216 atoms): 232 s on one H100.", "HSE06 relaxation of the perfect supercell, and band edges in the primitive cell, in our DFT code (216 atoms): 13 s on one H200.", "HSE06 electron–phonon couplings with the band edges in our DFT code (216 atoms): 185 s on one H100.", "DD-r²SCAN in our DFT code: both charges' relaxations, the points of both curves, and the searches for lower electronic states (216 atoms): 333 s on one H100.", "DD-r²SCAN relaxation of the perfect supercell, and band edges in the primitive cell, in our DFT code (216 atoms): 17 s on one H100.", "HISS in our DFT code: both charges' relaxations, the points of both curves, and the searches for lower electronic states (216 atoms): 315 s on one H100.", "HISS relaxation of the perfect supercell, and band edges in the primitive cell, in our DFT code (216 atoms): 24 s on one H100.", "r²SCAN in our DFT code: both charges' relaxations, the points of both curves, and the searches for lower electronic states (216 atoms): 1,562 s on 32 vCPUs (Intel Xeon 6975P-C).", "r²SCAN relaxation of the perfect supercell, and band edges in the primitive cell, in our DFT code (216 atoms): 34 s on 32 vCPUs (AMD EPYC)."]}